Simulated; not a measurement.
{"material": "amorphous SiO₂/largely crystalline HfO₂ with an oxide layer of 75% Zr and 25% Sr", "family": "dipole layers between amorphous silica and largely crystalline hafnia", "design": {"dopant": "Sr", "codopant": "Zr", "share": 75}, "added_cations_1e14_per_cm2": {"Sr": 1.81, "Zr": 5.44}, "method": "Learned potentials made this structure. NEP89 quenched the two films, and PET-MAD relaxed them, and then, with every mass set to 25 u, melted the middle of the stack at 5000 K, held it at 3200 K for 4.5 ps, cooled it to 1400 K in 9 ps and then to 100 K, and relaxed it. r²SCAN at 500 eV (PAW, Γ point, dipole correction) then relaxed it for up to 12 steps, towards 0.12 eV/Å. Atoms tagged 0 stayed where the potentials put them, and those tagged 2 moved as one body. The undoped stacks' and crystalline oxides' values were calculated beforehand in the DFT code, with the same PAW files. A threshold shift is the vacuum step of a blank, which is the same stack with a layer of HfO₂, less this stack's.", "check_against_measurements": "This method missed its check: for six elements, differences between mean shifts were 0.32 V off, where 0.25 was allowed and predicting no change gives 0.44. That supports a large change's direction, and not its size. The other quantities are unchecked. Measured with Sr alone, in other stacks: the most negative of five caps of unknown dose (Kirsch et al., Applied Physics Letters, 2008), whose shifts were 0.25 to 0.6 V in size (Sivasubramani et al., VLSI Symposium 2007). No measured shift was compared for Zr.", "limits": "There is no silicon channel, gate metal or fixed charge, and the layer was put at the interface by hand. The potentials have no explicit long-range electrostatics. PET-MAD's energies favour large dipoles more than r²SCAN's do, so it probably exaggerates differences between layers. The slab's free faces can set its gap. The melt's height is fixed by an assumed volume for each oxide, which the added thickness mostly repeats.", "note": "This is one small glass. Its step scatters from glass to glass by 0.6 to 1.2 V, depending on the layer, so only the mean of many is a prediction. A state's shares are as the DFT code divides it among the atoms, and another division would give other shares.", "zero_of_the_shifts": "The blank only adds HfO₂ to HfO₂, which should shift nothing, yet its vacuum step lies 0.26 ± 0.05 V from that of the stack with no layer, for an unknown cause. So the zero of these shifts is unsure by about that much, and those from the blank were mostly more negative than the measured ones.", "threshold_shift_of_all_cells_V": {"mean": -0.429, "standard_error": 0.064, "cells": 127, "mean_from_the_stack_with_no_layer": -0.161}, "r2SCAN": {"vacuum_step_hafnia_less_silica_eV": -0.591, "slab_gap_eV": 4.155, "highest_filled_state_shares": {"O": 0.94, "Si": 0.01, "Hf": 0.04, "Sr": 0.0, "Zr": 0.01}, "lowest_empty_state_shares": {"O": 0.32, "Si": 0.01, "Hf": 0.02, "Sr": 0.02, "Zr": 0.63}, "threshold_shift_V": -0.704, "largest_force_left_eV_per_angstrom": 0.11, "dopants": {"Sr": {"effective_coordination_number": 5.08, "oxygen_bond_angstrom": 2.599, "share_of_its_oxygens_on_Si": 0.42, "share_of_its_oxygens_on_Hf": 0.33}, "Zr": {"effective_coordination_number": 4.68, "oxygen_bond_angstrom": 2.045, "share_of_its_oxygens_on_Si": 0.38, "share_of_its_oxygens_on_Hf": 0.33}}, "Si_O_Si_bridges": 43, "oxygens_on_one_Si": 10, "O_O_bonds": 0}, "structure_from_the_learned_potentials": {"cell_angstrom": [10.5, 10.5, 29.0], "elements": "O O Si O O O O Si O O O Si O O O Si O Si Si O O O O O O O Si O Si Si O O O Si O O Si O Si O Si O O O O Si O O Si O Si O O O O Si O O Si O O Si Si O O Si Si O Si Si O O O O Hf O O O O O O O O O Hf Hf O Hf Hf O O Hf O Hf O O O Hf O Hf Hf O O O O O O Hf Hf O O O Hf Hf O O Hf O Hf O O Hf O O O Hf O O O O Hf Hf O Hf O O O Hf O O O O Hf Hf O O Sr O O Sr O O Zr O O O Zr O O O Zr O Zr O Zr Zr", "tags": "1000100110000110010010110010011010101111100110011111001110000100111100112212111222122212111221121121212122212211121212112222122111122211211121211111111111111111111111", "positions_angstrom": [[6.434, 9.106, 9.832], [10.329, 9.98, 5.411], [3.38, 1.358, 6.114], [6.757, 5.049, 8.308], [0.738, 9.182, 9.888], [6.169, 8.656, 5.611], [4.841, 9.188, 7.793], [3.84, 8.996, 11.95], [2.28, 2.858, 12.457], [3.032, 5.545, 5.186], [8.821, 7.913, 5.487], [7.364, 7.682, 6.154], [7.902, 3.769, 6.339], [8.424, 7.391, 10.071], [3.007, 1.829, 10.267], [0.332, 0.782, 6.229], [10.494, 8.426, 7.519], [4.143, 2.068, 9.126], [10.331, 9.633, 8.608], [9.469, 2.91, 8.335], [6.63, 4.477, 10.877], [4.723, 3.605, 8.935], [4.709, 5.902, 9.928], [5.344, 0.966, 9.334], [10.488, 4.592, 6.631], [1.016, 7.548, 5.22], [10.216, 3.552, 9.636], [3.54, 8.05, 5.848], [9.413, 3.357, 6.774], [3.666, 6.399, 11.038], [9.208, 4.285, 10.645], [0.295, 0.471, 7.833], [0.466, 2.398, 10.452], [10.304, 8.426, 5.889], [2.945, 5.352, 12.035], [1.853, 0.997, 5.794], [1.34, 8.067, 10.892], [4.47, 7.5, 11.945], [1.731, 1.862, 11.319], [8.232, 10.445, 14.545], [8.219, 9.226, 15.646], [9.912, 2.078, 5.907], [6.963, 6.157, 5.851], [8.173, 2.254, 18.21], [0.82, 4.639, 9.106], [3.625, 4.202, 5.952], [1.872, 6.428, 7.351], [2.201, 8.708, 12.148], [7.762, 8.535, 9.151], [4.004, 9.592, 10.449], [5.747, 4.728, 9.536], [9.578, 9.287, 16.51], [3.558, 1.579, 7.721], [3.666, 2.724, 5.262], [4.713, 7.492, 18.09], [5.117, 9.85, 9.282], [1.498, 4.487, 14.244], [4.324, 0.111, 5.647], [2.386, 6.914, 5.868], [5.187, 4.408, 6.32], [7.48, 7.823, 7.754], [9.01, 7.484, 11.563], [4.714, 9.126, 6.192], [2.556, 3.998, 7.176], [0.149, 7.179, 11.583], [8.032, 4.603, 11.712], [2.73, 4.218, 13.184], [1.09, 0.608, 12.132], [6.7, 4.818, 6.697], [1.29, 4.928, 7.587], [8.406, 6.135, 12.299], [8.792, 9.787, 9.047], [6.423, 5.771, 23.75], [1.173, 8.525, 21.989], [2.921, 3.424, 18.45], [1.165, 5.797, 21.798], [2.914, 7.191, 19.791], [1.245, 2.196, 17.892], [7.998, 4.814, 17.948], [4.677, 8.527, 21.977], [4.676, 0.552, 21.792], [6.424, 0.521, 23.745], [5.772, 5.928, 15.683], [2.921, 5.772, 23.744], [9.926, 9.645, 22.287], [8.172, 1.808, 23.382], [3.018, 4.681, 20.089], [8.172, 7.056, 23.379], [1.241, 0.77, 19.658], [2.933, 1.954, 19.868], [1.165, 4.667, 18.268], [4.673, 1.809, 23.376], [4.672, 3.275, 21.987], [4.665, 0.786, 19.691], [6.433, 4.625, 20.097], [9.923, 8.209, 23.814], [4.76, 2.179, 18.026], [8.233, 0.855, 19.757], [6.421, 8.212, 23.801], [4.672, 6.101, 19.618], [4.673, 7.062, 23.371], [8.043, 7.367, 17.923], [6.421, 2.962, 23.811], [6.284, 9.902, 20.171], [1.169, 3.272, 21.986], [9.92, 5.768, 23.75], [8.179, 8.522, 21.989], [10.01, 8.779, 18.385], [9.918, 4.391, 22.279], [9.92, 2.96, 23.807], [6.445, 7.179, 19.914], [10.041, 1.938, 19.855], [8.153, 6.057, 19.65], [2.92, 4.393, 22.279], [9.779, 4.648, 20.068], [2.926, 8.211, 23.8], [2.918, 8.646, 18.228], [9.926, 0.519, 23.758], [9.978, 3.366, 18.418], [0.451, 9.201, 14.166], [2.921, 2.961, 23.806], [2.926, 9.644, 22.276], [8.179, 0.546, 21.801], [4.674, 5.796, 21.794], [9.862, 7.191, 19.786], [1.171, 1.808, 23.378], [2.928, 0.52, 23.743], [6.511, 3.018, 15.851], [2.962, 9.892, 20.066], [1.222, 9.962, 18.168], [6.459, 3.312, 18.53], [6.423, 4.393, 22.281], [8.17, 3.268, 21.987], [1.17, 7.058, 23.378], [10.044, 9.938, 20.157], [9.939, 3.208, 16.346], [8.171, 5.796, 21.798], [1.154, 6.138, 19.623], [6.414, 1.918, 19.988], [3.019, 9.001, 16.078], [1.169, 0.55, 21.798], [8.903, 8.949, 12.207], [6.43, 9.644, 22.276], [6.392, 8.72, 18.474], [2.312, 1.117, 15.095], [10.067, 1.93, 14.169], [5.125, 0.454, 15.963], [4.122, 9.852, 13.28], [8.746, 5.046, 15.11], [10.441, 6.612, 14.247], [2.961, 3.57, 16.366], [8.325, 7.69, 15.024], [7.608, 6.223, 16.245], [8.158, 9.86, 18.533], [4.14, 4.038, 13.95], [6.76, 9.257, 16.406], [2.363, 9.781, 14.449], [4.763, 4.691, 18.019], [4.697, 10.013, 18.113], [1.162, 7.464, 18.0], [9.86, 0.018, 13.244], [2.439, 7.101, 10.211], [8.464, 3.094, 14.864], [7.992, 3.577, 12.952], [1.24, 2.739, 15.558], [4.851, 4.218, 15.795]]}, "structure_after_r2SCAN": {"cell_angstrom": [10.5, 10.5, 29.0], "elements": "O O Si O O O O Si O O O Si O O O Si O Si Si O O O O O O O Si O Si Si O O O Si O O Si O Si O Si O O O O Si O O Si O Si O O O O Si O O Si O O Si Si O O Si Si O Si Si O O O O Hf O O O O O O O O O Hf Hf O Hf Hf O O Hf O Hf O O O Hf O Hf Hf O O O O O O Hf Hf O O O Hf Hf O O Hf O Hf O O Hf O O O Hf O O O O Hf Hf O Hf O O O Hf O O O O Hf Hf O O Sr O O Sr O O Zr O O O Zr O O O Zr O Zr O Zr Zr", "tags": "1000100110000110010010110010011010101111100110011111001110000100111100112212111222122212111221121121212122212211121212112222122111122211211121211111111111111111111111", "positions_angstrom": [[6.45, 9.114, 9.827], [10.329, 9.98, 5.411], [3.38, 1.358, 6.114], [6.757, 5.049, 8.308], [0.698, 9.235, 9.916], [6.169, 8.656, 5.611], [4.841, 9.188, 7.793], [3.882, 9.002, 11.867], [2.281, 2.907, 12.443], [3.032, 5.545, 5.186], [8.821, 7.913, 5.487], [7.364, 7.682, 6.154], [7.902, 3.769, 6.339], [8.526, 7.432, 10.0], [3.006, 1.875, 10.235], [0.332, 0.782, 6.229], [10.494, 8.426, 7.519], [4.159, 2.075, 9.114], [10.331, 9.633, 8.608], [9.469, 2.91, 8.335], [6.54, 4.587, 10.863], [4.723, 3.605, 8.935], [4.669, 5.996, 9.703], [5.366, 0.98, 9.316], [10.488, 4.592, 6.631], [1.016, 7.548, 5.22], [10.19, 3.589, 9.633], [3.54, 8.05, 5.848], [9.413, 3.357, 6.774], [3.645, 6.461, 10.842], [9.137, 4.368, 10.551], [0.295, 0.471, 7.833], [0.43, 2.455, 10.497], [10.304, 8.426, 5.889], [2.926, 5.337, 11.732], [1.853, 0.997, 5.794], [1.324, 8.106, 10.887], [4.469, 7.492, 11.814], [1.75, 1.924, 11.289], [8.178, 10.637, 14.282], [8.201, 9.408, 15.371], [9.912, 2.078, 5.907], [6.963, 6.157, 5.851], [8.238, 2.461, 17.86], [0.822, 4.646, 9.102], [3.625, 4.202, 5.952], [1.872, 6.428, 7.351], [2.243, 8.71, 12.118], [7.783, 8.557, 9.134], [3.986, 9.604, 10.368], [5.706, 4.776, 9.494], [9.563, 9.524, 16.221], [3.558, 1.579, 7.721], [3.666, 2.724, 5.262], [4.741, 7.695, 17.784], [5.142, 9.864, 9.258], [1.567, 4.701, 14.052], [4.324, 0.111, 5.647], [2.386, 6.914, 5.868], [5.187, 4.408, 6.32], [7.48, 7.823, 7.754], [9.012, 7.544, 11.536], [4.714, 9.126, 6.192], [2.556, 3.998, 7.176], [0.154, 7.228, 11.62], [7.98, 4.703, 11.636], [2.76, 4.341, 12.995], [1.217, 0.626, 12.086], [6.7, 4.818, 6.697], [1.29, 4.928, 7.587], [8.32, 6.223, 12.211], [8.775, 9.83, 8.972], [6.463, 6.017, 23.422], [1.213, 8.771, 21.662], [2.978, 3.641, 18.162], [1.204, 6.044, 21.47], [2.924, 7.413, 19.46], [1.306, 2.397, 17.57], [8.055, 5.026, 17.642], [4.717, 8.773, 21.65], [4.715, 0.798, 21.465], [6.463, 0.767, 23.418], [5.776, 6.155, 15.376], [2.96, 6.019, 23.416], [9.966, 9.891, 21.959], [8.211, 2.054, 23.055], [3.069, 4.915, 19.772], [8.212, 7.303, 23.052], [1.285, 0.984, 19.334], [2.966, 2.18, 19.568], [1.219, 4.878, 17.964], [4.713, 2.056, 23.048], [4.712, 3.522, 21.659], [4.696, 1.005, 19.361], [6.477, 4.854, 19.767], [9.963, 8.456, 23.487], [4.788, 2.396, 17.727], [8.281, 1.083, 19.43], [6.461, 8.458, 23.474], [4.709, 6.32, 19.306], [4.712, 7.308, 23.043], [8.077, 7.576, 17.606], [6.46, 3.208, 23.483], [6.292, 10.132, 19.839], [1.209, 3.519, 21.659], [9.96, 6.014, 23.422], [8.219, 8.768, 21.662], [10.032, 8.999, 18.081], [9.958, 4.638, 21.952], [9.959, 3.206, 23.48], [6.481, 7.41, 19.602], [10.093, 2.172, 19.54], [8.183, 6.289, 19.335], [2.959, 4.639, 21.952], [9.828, 4.892, 19.747], [2.966, 8.458, 23.473], [2.939, 8.841, 17.916], [9.966, 0.766, 23.431], [10.024, 3.604, 18.128], [0.426, 9.365, 13.989], [2.96, 3.207, 23.479], [2.966, 9.891, 21.948], [8.218, 0.792, 21.474], [4.714, 6.043, 21.466], [9.889, 7.43, 19.482], [1.211, 2.055, 23.051], [2.967, 0.767, 23.416], [6.556, 3.237, 15.671], [2.998, 10.122, 19.742], [1.253, 10.164, 17.848], [6.511, 3.52, 18.196], [6.463, 4.64, 21.953], [8.209, 3.515, 21.659], [1.21, 7.305, 23.051], [10.08, 10.18, 19.826], [10.06, 3.499, 16.071], [8.21, 6.042, 21.47], [1.173, 6.36, 19.306], [6.467, 2.14, 19.65], [2.964, 9.06, 15.777], [1.208, 0.796, 21.47], [8.892, 9.055, 12.052], [6.469, 9.891, 21.948], [6.403, 8.936, 18.167], [2.477, 1.261, 14.925], [10.11, 2.036, 14.017], [5.122, 0.664, 15.602], [4.194, 9.919, 13.136], [8.776, 5.239, 14.865], [10.656, 6.807, 14.368], [3.016, 3.789, 16.083], [8.354, 7.887, 14.74], [7.615, 6.428, 15.936], [8.175, 10.069, 18.237], [4.207, 4.2, 13.683], [6.743, 9.433, 16.11], [2.348, 9.954, 14.197], [4.811, 4.907, 17.712], [4.696, 10.224, 17.768], [1.156, 7.65, 17.651], [9.838, 0.152, 13.058], [2.398, 7.206, 10.094], [8.524, 3.253, 14.725], [7.973, 3.632, 12.831], [1.333, 2.87, 15.335], [4.899, 4.436, 15.527]]}, "run_times": ["melt and quench of 2 cells with the learned potential PET-MAD, 64 runs (166 atoms): 2,000 to 5,212 s each on 4 vCPUs (AMD EPYC, Intel Xeon).", "r²SCAN relaxation, 128 runs (166 atoms): 101 to 847 s each on 16 vCPUs (AMD EPYC, Intel Xeon).", "HSE06 single point, 4 runs (166 atoms): 490 to 643 s each on 16 vCPUs (AMD EPYC)."]}